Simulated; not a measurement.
{"series": "A metal's adatom takes a ligand from the terrace and desorbs (the metal and its face: Cu on Cu(100); the atoms of that element that it already has: 0; its other ligands, which are O atoms: 0; the atoms of that element on the cell's terrace: 1)", "what_changes": "the element that it takes", "about": "These values are gathered from the members' own records, and the series may have further members that aren't given here. A pair of members is compared in the methods that have both. The methods disagree on it if two put it in opposite orders, each by more than any stated margin, and it's otherwise too close to tell if one is within that margin. Signs are counted likewise. A percentage is null where the mean size is within the margin. Agreement between methods doesn't show that they're right.", "quantities": [{"quantity": "the barrier to the ligand's uptake, from the lowest earlier minimum, in eV", "methods_and_checks": ["Plane-wave PAW DFT on slabs in the DFT code, with no zero-point terms. A learned potential proposed the structures, r²SCAN+rVV10 converged them, and any other method is a single point on those. This sort of step hasn't been checked against measurements. In a related check of 14 measured bonds of H, O, Cl and I atoms to metals, r²SCAN+rVV10 overbound by a mean 12% (28% in the four with a halogen), where RPBE erred by 5%. RPBE has no dispersion term, so can put a state that dispersion binds, as it does a large adsorbed molecule, far too high. The methods' agreement is therefore also counted without it. Each member's path starts from just one arrangement. So a difference of several tenths of an eV, or as much as a barrier itself, may only reflect the side from which the ligand comes, or a missed path."], "members": [{"member": "H", "note": "The barrier counts from before a move of 2.5 Å to the path's start, whose own saddle wasn't located. ", "r²SCAN+rVV10": 0.22, "rev-vdW-DF2": 0.22, "RPBE": 0.23}, {"member": "F", "note": "The barrier counts from before a move of 1.9 Å to the path's start, whose own saddle wasn't located. ", "r²SCAN+rVV10": 0.21, "rev-vdW-DF2": 0.22, "RPBE": 0.21}, {"member": "Cl", "note": "The barrier counts from before a move of 2.6 Å to the path's start, whose own saddle wasn't located.", "r²SCAN+rVV10": 0.23, "rev-vdW-DF2": 0.21, "RPBE": 0.19}, {"member": "Br", "note": "The barrier counts from before a move of 2.4 Å to the path's start, whose own saddle wasn't located. ", "r²SCAN+rVV10": 0.22, "rev-vdW-DF2": 0.19, "RPBE": 0.16}, {"member": "I", "note": "The barrier's saddle is that of the approach across the terrace, with the new bond's atoms still 3.9 Å apart.", "r²SCAN+rVV10": 0.24, "rev-vdW-DF2": 0.2, "RPBE": 0.15}], "agreement": {"margin": 0.03, "all methods but RPBE": {"on_each_member's_sign": {"agree": 5, "disagree": 0}, "on_each_pair's_order": {"agree": 0, "disagree": 0, "too_close_to_tell": 10}}, "all methods": {"on_each_member's_sign": {"agree": 5, "disagree": 0}, "on_each_pair's_order": {"agree": 0, "disagree": 0, "too_close_to_tell": 10}}, "rev-vdW-DF2 against r²SCAN+rVV10": {"on_each_member's_sign": {"agree": 5, "disagree": 0}, "on_each_pair's_order": {"agree": 0, "disagree": 0, "too_close_to_tell": 10}, "mean_difference": -0.016, "mean_absolute_difference_as_percent_of_the_mean_size": 8.9, "mean_absolute_difference_in_changes_between_members_as_percent_of_their_mean_size": null}, "RPBE against r²SCAN+rVV10": {"on_each_member's_sign": {"agree": 5, "disagree": 0}, "on_each_pair's_order": {"agree": 0, "disagree": 0, "too_close_to_tell": 10}, "mean_difference": -0.036, "mean_absolute_difference_as_percent_of_the_mean_size": 17.9, "mean_absolute_difference_in_changes_between_members_as_percent_of_their_mean_size": null}}}, {"quantity": "the reaction energy of the ligand's uptake, to the lowest adsorbed product found, in eV", "methods_and_checks": ["Plane-wave PAW DFT on slabs in the DFT code, with no zero-point terms. A learned potential proposed the structures, r²SCAN+rVV10 converged them, and any other method is a single point on those. This sort of step hasn't been checked against measurements. In a related check of 14 measured bonds of H, O, Cl and I atoms to metals, r²SCAN+rVV10 overbound by a mean 12% (28% in the four with a halogen), where RPBE erred by 5%. RPBE has no dispersion term, so can put a state that dispersion binds, as it does a large adsorbed molecule, far too high. The methods' agreement is therefore also counted without it."], "members": [{"member": "H", "r²SCAN+rVV10": 0.14, "rev-vdW-DF2": 0.15, "RPBE": 0.17}, {"member": "F", "r²SCAN+rVV10": 0.06, "rev-vdW-DF2": 0.06, "RPBE": 0.02}, {"member": "Cl", "r²SCAN+rVV10": 0.15, "rev-vdW-DF2": 0.11, "RPBE": -0.01}, {"member": "Br", "r²SCAN+rVV10": 0.17, "rev-vdW-DF2": 0.16, "RPBE": 0.11}, {"member": "I", "r²SCAN+rVV10": 0.08, "rev-vdW-DF2": 0.09, "RPBE": 0.07}], "agreement": {"margin": 0.03, "all methods but RPBE": {"on_each_member's_sign": {"agree": 5, "disagree": 0}, "on_each_pair's_order": {"agree": 5, "disagree": 0, "too_close_to_tell": 5}}, "all methods": {"on_each_member's_sign": {"agree": 3, "disagree": 0, "too_close_to_tell": 2}, "on_each_pair's_order": {"agree": 4, "disagree": 1, "too_close_to_tell": 5}}, "rev-vdW-DF2 against r²SCAN+rVV10": {"on_each_member's_sign": {"agree": 5, "disagree": 0}, "on_each_pair's_order": {"agree": 5, "disagree": 0, "too_close_to_tell": 5}, "mean_difference": -0.006, "mean_absolute_difference_as_percent_of_the_mean_size": 11.7, "mean_absolute_difference_in_changes_between_members_as_percent_of_their_mean_size": 41.4}, "RPBE against r²SCAN+rVV10": {"on_each_member's_sign": {"agree": 3, "disagree": 0, "too_close_to_tell": 2}, "on_each_pair's_order": {"agree": 4, "disagree": 1, "too_close_to_tell": 5}, "mean_difference": -0.048, "mean_absolute_difference_as_percent_of_the_mean_size": 50.0, "mean_absolute_difference_in_changes_between_members_as_percent_of_their_mean_size": 148.3}}}, {"quantity": "the desorption energy of the lowest adsorbed product found, in eV", "methods_and_checks": ["Plane-wave PAW DFT on slabs in the DFT code, with no zero-point terms. A learned potential proposed the structures, r²SCAN+rVV10 converged them, and any other method is a single point on those. This sort of step hasn't been checked against measurements. In a related check of 14 measured bonds of H, O, Cl and I atoms to metals, r²SCAN+rVV10 overbound by a mean 12% (28% in the four with a halogen), where RPBE erred by 5%. RPBE has no dispersion term, so can put a state that dispersion binds, as it does a large adsorbed molecule, far too high. The methods' agreement is therefore also counted without it."], "members": [{"member": "H", "r²SCAN+rVV10": 3.03, "rev-vdW-DF2": 2.43, "RPBE": 1.85}, {"member": "F", "r²SCAN+rVV10": 3.27, "rev-vdW-DF2": 2.68, "RPBE": 2.01}, {"member": "Cl", "r²SCAN+rVV10": 3.25, "rev-vdW-DF2": 2.69, "RPBE": 1.92}, {"member": "Br", "r²SCAN+rVV10": 3.33, "rev-vdW-DF2": 2.75, "RPBE": 1.89}, {"member": "I", "r²SCAN+rVV10": 3.57, "rev-vdW-DF2": 2.96, "RPBE": 2.01}], "agreement": {"margin": 0.03, "all methods but RPBE": {"on_each_member's_sign": {"agree": 5, "disagree": 0}, "on_each_pair's_order": {"agree": 9, "disagree": 0, "too_close_to_tell": 1}}, "all methods": {"on_each_member's_sign": {"agree": 5, "disagree": 0}, "on_each_pair's_order": {"agree": 6, "disagree": 1, "too_close_to_tell": 3}}, "rev-vdW-DF2 against r²SCAN+rVV10": {"on_each_member's_sign": {"agree": 5, "disagree": 0}, "on_each_pair's_order": {"agree": 9, "disagree": 0, "too_close_to_tell": 1}, "mean_difference": -0.588, "mean_absolute_difference_as_percent_of_the_mean_size": 17.9, "mean_absolute_difference_in_changes_between_members_as_percent_of_their_mean_size": 10.3}, "RPBE against r²SCAN+rVV10": {"on_each_member's_sign": {"agree": 5, "disagree": 0}, "on_each_pair's_order": {"agree": 6, "disagree": 1, "too_close_to_tell": 3}, "mean_difference": -1.35, "mean_absolute_difference_as_percent_of_the_mean_size": 41.2, "mean_absolute_difference_in_changes_between_members_as_percent_of_their_mean_size": 81.0}}}, {"quantity": "the reaction energy, to the product in the gas, in eV", "methods_and_checks": ["Plane-wave PAW DFT on slabs in the DFT code, with no zero-point terms. A learned potential proposed the structures, r²SCAN+rVV10 converged them, and any other method is a single point on those. This sort of step hasn't been checked against measurements. In a related check of 14 measured bonds of H, O, Cl and I atoms to metals, r²SCAN+rVV10 overbound by a mean 12% (28% in the four with a halogen), where RPBE erred by 5%. RPBE has no dispersion term, so can put a state that dispersion binds, as it does a large adsorbed molecule, far too high. The methods' agreement is therefore also counted without it."], "members": [{"member": "H", "r²SCAN+rVV10": 3.17, "rev-vdW-DF2": 2.58, "RPBE": 2.02}, {"member": "F", "r²SCAN+rVV10": 3.33, "rev-vdW-DF2": 2.74, "RPBE": 2.03}, {"member": "Cl", "r²SCAN+rVV10": 3.4, "rev-vdW-DF2": 2.81, "RPBE": 1.91}, {"member": "Br", "r²SCAN+rVV10": 3.5, "rev-vdW-DF2": 2.91, "RPBE": 2.01}, {"member": "I", "r²SCAN+rVV10": 3.65, "rev-vdW-DF2": 3.06, "RPBE": 2.08}], "agreement": {"margin": 0.03, "all methods but RPBE": {"on_each_member's_sign": {"agree": 5, "disagree": 0}, "on_each_pair's_order": {"agree": 10, "disagree": 0}}, "all methods": {"on_each_member's_sign": {"agree": 5, "disagree": 0}, "on_each_pair's_order": {"agree": 5, "disagree": 2, "too_close_to_tell": 3}}, "rev-vdW-DF2 against r²SCAN+rVV10": {"on_each_member's_sign": {"agree": 5, "disagree": 0}, "on_each_pair's_order": {"agree": 10, "disagree": 0}, "mean_difference": -0.59, "mean_absolute_difference_as_percent_of_the_mean_size": 17.3, "mean_absolute_difference_in_changes_between_members_as_percent_of_their_mean_size": 0.0}, "RPBE against r²SCAN+rVV10": {"on_each_member's_sign": {"agree": 5, "disagree": 0}, "on_each_pair's_order": {"agree": 5, "disagree": 2, "too_close_to_tell": 3}, "mean_difference": -1.4, "mean_absolute_difference_as_percent_of_the_mean_size": 41.1, "mean_absolute_difference_in_changes_between_members_as_percent_of_their_mean_size": 91.2}}}]}